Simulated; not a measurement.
{"title": "A matched pair for the selective deposition of Ru: Ru(EtCp)₂, with SiMe₃(NMe₂) as the inhibitor, on Ru(0001) and on AlN", "precursor": "Ru(EtCp)₂ [bis(ethylcyclopentadienyl)ruthenium]", "inhibitor": "SiMe₃(NMe₂) [(dimethylamino)trimethylsilane]", "co-reactant": "H₂ [hydrogen]", "series": ["Selective deposition: Ru(EtCp)₂ [bis(ethylcyclopentadienyl)ruthenium], after each inhibitor, on two surfaces. The first is bare Ru(0001), and the second is AlN(0001), with NH₂ on three in four of the top Al atoms and NH₃ on the rest", "Selective deposition: Ru(EtCp)₂ [bis(ethylcyclopentadienyl)ruthenium], after SiMe₃(NMe₂) [(dimethylamino)trimethylsilane], on two surfaces. The first is bare Ru(0001), and the second is each member in turn"], "method": "Plane-wave PAW DFT, on periodic slabs. Learned potentials quenched any glass and proposed the poses and paths, and r²SCAN+rVV10 refined the lowest, so it gives the structures, bond lengths and charges. The other functionals' energies are single points on those structures, with hybrids only where the slab has a gap. A lower pose or path may exist, and only a few sorts of first reaction were searched. On a layer those were up to three sorts at what is left of the surface, and one attack on the inhibitor.", "known_errors": "Such calculations failed our test of whether they predict a measured selectivity. A kinetic rule, which we fixed beforehand, turned their energies into a call of growth on one surface, on the other, or with no selectivity. It was right for 22 of 50 published cases (44%), where always saying “no selectivity” is right for 25. Of the 25 selective cases it got 6 and had 3 backwards, and it called 9 of the other 25 selective. Where all the functionals agreed it was right for 19 of 38. On 24 further cases it got 11, as does that same guess. This tests the slabs, the energies and that rule together, and says nothing of any one energy's accuracy. The simpler comparisons of rates that are given here weren't tested themselves, and neither they nor the methods' agreement should be read as a forecast of whether or where a film grows. Each surface is one small, ideal patch, which is taken to stay as it is. A rate is that of the most reactive site that was found, however scarce, so a face with few such sites can seem as reactive as one with many. Steps, grain boundaries, dirt, later reactions, the precursor's decomposition in the gas and the growth of nuclei are left out, so a ratio of first steps' rates isn't a film's selectivity. This method's transition states missed our check against measurements: r²SCAN+rVV10 put 18 of 19, mostly of small molecules on silicon and metals, lower against the gas than experiments do, and was off by 0.38 eV on average (76% of their mean size, or 3.7 decades in a rate at 250 °C), and rev-vdW-DF2 by 0.30 eV (59%). A second check judged r²SCAN+rVV10's mean errors by pass marks that we fixed beforehand. Its measurements are mostly of small molecules, and its desorptions mostly of weakly bound ones, near 200 K. The 55 free-energy barriers to desorption from metals were 22% off, mostly too high, which passes, but is no better than guessing one value for all (rev-vdW-DF2 was 30% off, mostly too low, and misses). Without Au and Ag r²SCAN+rVV10's error is 32%, which would miss. The 31 on bare oxides and graphite were 18% off, which passes (rev-vdW-DF2 was 29% off, and misses). The 20 prefactors of desorption were 1.5 decades off, mostly too high, which only just passes, but is no better than guessing one value for all. The 16 free-energy barriers to a first reaction on metals were 26% off, mostly too low, which misses (rev-vdW-DF2 was 26% off, mostly too low, and misses). The 14 free-energy barriers to a layer's decomposition on metals were 51% off, mostly too high, which misses, and is no better than guessing one value for all (rev-vdW-DF2 was 50% off, and misses). The worst was four times too high, in a perfect layer that left its fragments no free site, and 3 more layers gave no value. The 10 chances that a precursor reacts at a collision were 4.2 decades off, too high in 8, which misses, and is no better than guessing one value for all (rev-vdW-DF2 was 4.0 decades off, too high in 8, and misses). About half of those references are our estimates from the dose that saturates a face, whereas the calculation is for its best site. The 12 chances that H₂ or CH₄ reacts at a collision with a metal were 1.6 decades off, too high in 12, which passes (rev-vdW-DF2 was 1.0 decades off, too high in 10, and passes). The 43 full layers' densities were 27% off, which misses. On metals the outcome was right for 42 of 43 molecules that react on heating, and 18 of 27 that leave whole, which misses. Another 5 of its slowest cases hadn't ended. No rate was checked for a precursor of Mo, Ru or Hf, on a native oxide, or for any precursor on a layer.", "definitions": "Energies are electronic ones, in eV, with no zero-point term. A binding energy, a top and a reaction energy count from the surface and the molecule apart, and are negative where they lie lower. A reaction's top is its highest saddle, or what stands in for one, and its products may lie higher still. Its barrier is that top above the whole molecule's bound state, as it's given. No barrier was searched between that state and the gas or a path's start, so the desorption barrier is taken as the binding's size. A reaction's values are those of the site where its path was followed, and its product may lie lower at another. A table of the fastest reaction's rates takes each method's own fastest at each temperature. But on a layer each reaction's way in from the gas was followed too, and gives the top where it's the harder step. A layer's loss counts from the intact layer, with any co-reactant apart. It's that of one of the better-held molecules, so a weaker one may go sooner, and the last ones later. A method that has no value for it is given r²SCAN+rVV10's in the fates. Those and the uptakes are a freshly dosed layer's, before any co-reactant. A star marks what is bound to the surface, and ·H a molecule or ligand that has taken up a hydrogen.", "rates": {"about": "Rates are by transition-state theory, from each named method's energies on r²SCAN+rVV10's structures, with a value for each temperature. The spread is the range of the methods' logarithms. rev-vdW-DF2 and optB88-vdW are close kin, so their agreement shows little. Gases are ideal, with their translation, rigid rotation, symmetry number and spin. Calculated vibrations are r²SCAN+rVV10's harmonic ones, of the whole molecule and of the surface's light atoms that it engages. A small imaginary one counts as real, and any under 50 cm⁻¹ is raised to that. Estimated vibrations come from a rule of ours, which turns a gas's rigid motions into soft vibrations and is fitted to calculated ones, so their prefactors are only typical ones. On 919 calculated states, most of them outside that fit, it misses the free energy's thermal part by 12% on average (about 13-fold in a rate at 280 °C), and by far more with bulky ligands, so it's shifted to match a like calculated state where there is one. For a bulky precursor that is bonded or reacting on an insulator's layer, that shift instead comes from fits of ours to how tightly its structure is held, made on about 4,000 calculated states. With each face left out in turn, they miss those states' thermal part by 5% on average (about threefold in a rate at 250 °C). They're less sure in the most crowded states, and at a top that is no saddle. On a conductor's layer the same fits are used, and are less sure, since they were made on insulators. They're corrected there by half of their mean miss on the clean face, for that precursor or else for others. Every site is taken to cover 0.2 nm², to match the calculated one, to ignore its neighbours and to trap each molecule that strikes it while it's empty. Desorption follows from that by detailed balance. “At once” marks a constant over kT/h, about 10¹³ s⁻¹, where this theory fails and no spread is given. A reaction's rate is how fast an unreacted site is converted for good, if that were its only reaction. A product can fall back until its by-product leaves, or until a further step uses it up, which is assumed to take a second. Only the time that a site spends unreacted is counted, so a rate can exceed that step's. A layer's group that leaves as a molecule counts as lost only once it's in the gas. An H atom that splits off an arriving molecule on a metal is assumed not to return. The rate includes the wait for a molecule, so it can't exceed the collisions, and methods that all reach that limit may still differ on the barrier. Tunnelling, other conformers and a weakly bound molecule's free gliding are left out, so the spread isn't the whole error. These are single steps on an ideal face, and not rates of growth.", "celsius": [150, 250, 350], "pressures_Pa": {"precursor": 10, "inhibitor": 100, "co-reactant": 100}}, "surfaces": {"Ru(0001)": {"is": "bare Ru(0001)", "work_function_eV": {"r²SCAN+rVV10": 5.15}}, "AlN": {"is": "AlN(0001), with NH₂ on three in four of the top Al atoms and NH₃ on the rest", "note": "The slab is undoped, so the field of the crystal's spontaneous polarisation isn't screened by carriers. Its lowest empty level lies at its back, which narrows its gap and can take an adsorbate's electron.", "slab's_band_edges_from_the_vacuum_eV": {"r²SCAN+rVV10": {"highest_filled": -5.23, "lowest_empty": -2.35}, "HSE06-D3(BJ)": {"highest_filled": -5.87, "lowest_empty": -2.41}}}}, "precursor_on_the_clean_surfaces": {"Ru(0001)": {"cell": "1.01 nm², 64 atoms before the gas, 3×3 k-points and 510 eV", "doubts": ["Some of these results are doubtful; see the notes after them."], "whole_molecule": {"held_by": "3 bonds between its Ru and the face's Ru and 5 bonds between its C and the face's Ru", "shortest_distances_Å": {"its Ru to the face's Ru": 2.56, "its C to the face's Ru": 2.14}, "its_most_stretched_bond": "Ru–C, by 114%", "bader_charge_of_the_bound_molecule_e": -0.38, "binding_energy_eV": {"r²SCAN+rVV10": -3.15, "rev-vdW-DF2": -2.7, "optB88-vdW": -2.62, "spread": "0.53 eV (17%)"}, "vibrations": "calculated", "desorption": {"log10_prefactor_per_second_at_250_C": 18.1, "log10_rate_constant_per_second": {"r²SCAN+rVV10": [-20.3, -13.0, -8.0], "rev-vdW-DF2": [-15.0, -8.6, -4.3], "optB88-vdW": [-14.0, -7.9, -3.7], "spread": [6.3, 5.1, 4.3]}}}, "fastest_reaction_by_r²SCAN+rVV10_at_250_C": {"equation": "Ru(EtCp)₂ → C₁₄H₁₇Ru* + H*, by C–H scission", "doubts": ["Its top is the highest structure on the lowest way through all that DFT's search calculated, and may be no true saddle.", "Some of these results are doubtful; see the notes after them."], "sort": "scission of one of its C–H bonds", "lengths_at_its_top_Å": {"C–H, parting": 1.44}, "bader_charge_of_the_gas's_atoms_at_its_end_e": -0.59, "barrier_eV": {"r²SCAN+rVV10": 0.21, "rev-vdW-DF2": 0.18, "optB88-vdW": 0.22, "spread": "0.04 eV (19%)"}, "reaction_energy_eV": {"r²SCAN+rVV10": -3.94, "rev-vdW-DF2": -3.44, "optB88-vdW": -3.31, "spread": "0.63 eV (16%)"}, "vibrations": "calculated", "log10_prefactor_per_second_at_250_C": 13.0, "notes_on_the_results": {"doubts": ["An approximate top stands in for its transition state, so its rate is rough.", "On its path the molecule comes near its periodic image, so the values include that contact."]}}, "log10_rate_of_the_fastest_reaction_per_site_per_second": {"r²SCAN+rVV10": [4.2, 4.1, 4.1], "rev-vdW-DF2": [4.2, 4.1, 4.1], "optB88-vdW": [4.2, 4.1, 4.1], "spread": [0.0, 0.0, 0.0]}, "other_reactions": [{"equation": "Ru(EtCp)₂ → Ru(EtCp)* + EtCp*", "no_result": "DFT followed it, but its top, its product or its rate was unsound, so its values are left out. As calculated it wasn't clearly faster than those that are given, though it might be."}], "notes_on_the_results": {"doubts": ["The bound molecule comes within 2.3 Å of its periodic image, so its energy includes that contact.", "The bound molecule has a bond far longer than in the gas (Ru–C, by 114%), so it's only loosely called whole. Its binding, and the barriers that count from it, are those of a molecule that has already opened or partly come apart."]}}, "AlN": {"cell": "1.00 nm², 144 atoms before the gas, 1×1 k-points and 510 eV", "doubts": ["Some of these results are doubtful; see the notes after them."], "whole_molecule": {"held_by": "no bond or hydrogen bond, going by distances", "shortest_distances_Å": {"its H to the face's N": 2.46}, "bader_charge_of_the_bound_molecule_e": -0.03, "binding_energy_eV": {"r²SCAN+rVV10": -0.82, "rev-vdW-DF2": -0.71, "optB88-vdW": -1.01, "HSE06-D3(BJ)": -0.85, "ωB97M-V": -0.94, "spread": "0.30 eV (37%)"}, "vibrations": "calculated", "desorption": {"log10_prefactor_per_second_at_250_C": 17.3, "log10_rate_constant_per_second": {"r²SCAN+rVV10": [8.9, 10.5, 11.6], "rev-vdW-DF2": [10.1, 11.5, 12.5], "optB88-vdW": [6.6, 8.7, 10.0], "HSE06-D3(BJ)": [8.4, 10.1, 11.3], "ωB97M-V": [7.4, 9.3, 10.6], "spread": [3.5, 2.8, 2.5]}}}, "fastest_reaction_by_r²SCAN+rVV10_at_250_C": {"equation": "N–H* + Ru(EtCp)₂ → N–Ru(EtCp)* + EtCpH", "doubts": ["Some of these results are doubtful; see the notes after them."], "sort": "exchange of its EtCp with the face's N–H", "lengths_at_its_top_Å": {"N–H, parting": 1.48, "H–C, forming": 1.27, "Ru–N, forming": 2.37}, "barrier_eV": {"r²SCAN+rVV10": 3.57, "rev-vdW-DF2": 3.5, "optB88-vdW": 3.41, "HSE06-D3(BJ)": 3.73, "spread": "0.32 eV (9%)"}, "reaction_energy_with_the_by_product_in_the_gas_eV": {"r²SCAN+rVV10": 1.0, "rev-vdW-DF2": 1.05, "optB88-vdW": 0.81, "HSE06-D3(BJ)": 0.92, "spread": "0.24 eV (24%)"}, "desorption_barrier_of_the_by_product_eV": "The products lie under 0.1 eV higher apart than where the path ended, which may be a strained state.", "vibrations": "calculated", "log10_prefactor_per_second_at_250_C": 12.9, "notes_on_the_results": {"doubts": ["Another proposed path, which might be lower, came to nothing in DFT."]}}, "log10_rate_of_the_fastest_reaction_per_site_per_second": {"r²SCAN+rVV10": [-32.4, -26.3, -22.2], "rev-vdW-DF2": [-32.8, -26.7, -22.4], "optB88-vdW": [-28.2, -23.0, -19.3], "HSE06-D3(BJ)": [-33.9, -27.6, -23.2], "spread": [5.7, 4.6, 3.9]}, "notes_on_the_results": {"doubts": ["The bound molecule comes within 2.6 Å of its periodic image, so its energy includes that contact."]}}}, "inhibitor_on_the_clean_surfaces": {"Ru(0001)": {"cell": "1.01 nm², 64 atoms before the gas, 3×3 k-points and 510 eV", "whole_molecule": {"held_by": "1 bond between its N and the face's Ru", "shortest_distances_Å": {"its N to the face's Ru": 2.35}, "its_most_stretched_bond": "Si–N, by 5%", "bader_charge_of_the_bound_molecule_e": 0.03, "binding_energy_eV": {"r²SCAN+rVV10": -1.45, "rev-vdW-DF2": -1.1, "optB88-vdW": -1.15, "spread": "0.35 eV (24%)"}, "vibrations": "calculated", "desorption": {"log10_prefactor_per_second_at_250_C": 18.7, "log10_rate_constant_per_second": {"r²SCAN+rVV10": [1.7, 5.0, 7.2], "rev-vdW-DF2": [5.9, 8.4, 10.0], "optB88-vdW": [5.3, 7.9, 9.6], "spread": [4.2, 3.4, 2.8]}}}, "fastest_reaction_by_r²SCAN+rVV10_at_250_C": {"equation": "SiMe₃(NMe₂) → C₅H₁₄NSi* + H*, by C–H scission", "doubts": ["Some of these results are doubtful; see the notes after them."], "sort": "scission of one of its C–H bonds", "lengths_at_its_top_Å": {"C–H, parting": 1.45}, "bader_charge_of_the_gas's_atoms_at_its_end_e": -0.6, "barrier_eV": {"r²SCAN+rVV10": 0.3, "rev-vdW-DF2": 0.34, "optB88-vdW": 0.47, "spread": "0.17 eV (57%)"}, "top_eV": {"r²SCAN+rVV10": -1.16, "rev-vdW-DF2": -0.77, "optB88-vdW": -0.69, "spread": "0.47 eV (41%)"}, "reaction_energy_eV": {"r²SCAN+rVV10": -2.25, "rev-vdW-DF2": -1.81, "optB88-vdW": -1.68, "spread": "0.57 eV (25%)"}, "vibrations": "calculated", "log10_prefactor_per_second_at_250_C": 12.0, "notes_on_the_results": {"doubts": ["Its reaction energy is that of a lower form of the product, to which no way was calculated."]}}, "other_reactions": [{"equation": "SiMe₃(NMe₂) → SiMe₃* + NMe₂*", "doubts": ["Some of these results are doubtful; see the notes after them."], "r²SCAN+rVV10": {"reaction_energy_eV": -2.14}, "notes_on_the_results": {"doubts": ["No path was found.", "On its path the molecule comes near its periodic image, so the values include that contact.", "Its reaction energy is that of a lower form of the product, to which no way was calculated."]}}]}, "AlN": {"cell": "1.00 nm², 144 atoms before the gas, 1×1 k-points and 510 eV", "whole_molecule": {"held_by": "no bond or hydrogen bond, going by distances", "shortest_distances_Å": {"its H to the face's H": 2.11}, "bader_charge_of_the_bound_molecule_e": 0.0, "binding_energy_eV": {"r²SCAN+rVV10": -0.62, "rev-vdW-DF2": -0.55, "optB88-vdW": -0.76, "HSE06-D3(BJ)": -0.64, "ωB97M-V": -0.68, "spread": "0.21 eV (34%)"}, "vibrations": "calculated", "desorption": {"log10_prefactor_per_second_at_250_C": 17.4, "log10_rate_constant_per_second": {"r²SCAN+rVV10": [11.2, 12.4, "at once"], "rev-vdW-DF2": [12.1, "at once", "at once"], "optB88-vdW": [9.6, 11.1, 12.1], "HSE06-D3(BJ)": [11.1, 12.3, 13.1], "ωB97M-V": [10.6, 11.9, 12.8], "spread": [2.5, null, null]}}}, "fastest_reaction_by_r²SCAN+rVV10_at_250_C": {"equation": "N–H* + SiMe₃(NMe₂) → N–SiMe₃* + HNMe₂", "doubts": ["Some of these results are doubtful; see the notes after them."], "sort": "exchange of its NMe₂ with the face's N–H", "lengths_at_its_top_Å": {"N–H, parting": 2.61, "H–N, forming": 1.03, "Si–N, forming": 2.18}, "barrier_eV": {"r²SCAN+rVV10": 2.66, "rev-vdW-DF2": 2.61, "optB88-vdW": 2.63, "HSE06-D3(BJ)": 2.74, "ωB97M-V": 2.67, "spread": "0.13 eV (5%)"}, "top_eV": {"r²SCAN+rVV10": 2.04, "rev-vdW-DF2": 2.06, "optB88-vdW": 1.87, "HSE06-D3(BJ)": 2.1, "ωB97M-V": 2.0, "spread": "0.23 eV (11%)"}, "reaction_energy_with_the_by_product_in_the_gas_eV": {"r²SCAN+rVV10": 0.66, "rev-vdW-DF2": 0.71, "optB88-vdW": 0.61, "HSE06-D3(BJ)": 0.6, "ωB97M-V": 0.6, "spread": "0.11 eV (17%)"}, "the_same_with_the_product_settled_to_a_lower_form_which_the_rates_do_not_use_eV": {"r²SCAN+rVV10": 0.41, "rev-vdW-DF2": 0.48, "optB88-vdW": 0.39, "HSE06-D3(BJ)": 0.33, "ωB97M-V": 0.36, "spread": "0.15 eV (37%)"}, "desorption_barrier_of_the_by_product_eV": {"r²SCAN+rVV10": 0.46, "rev-vdW-DF2": 0.42, "optB88-vdW": 0.56, "HSE06-D3(BJ)": 0.45, "ωB97M-V": 0.48, "spread": "0.14 eV (30%)"}, "vibrations": "calculated", "log10_prefactor_per_second_at_250_C": 10.0, "notes_on_the_results": {"doubts": ["Another proposed path, which might be lower, came to nothing in DFT."]}}}}, "inhibitor_layers": {"Ru(0001)": {"form": "a layer of SiC₅H₁₄N from SiMe₃(NMe₂), held by C–Ru and N–Ru bonds (SiMe₃(NMe₂) → SiC₅H₁₄N* + ½ H₂)", "molecules_in_the_cell": 3, "molecules_per_nm2": 1.9, "height_Å": 5.4, "bonds_to_the_face": {"C–Ru": {"for_each_molecule": 3.0, "mean_Å": 2.33}, "N–Ru": {"for_each_molecule": 1.0, "mean_Å": 2.34}}, "share_of_the_face_hidden_from_above": 0.8, "widest_opening_from_above_Å": 1.8, "widest_opening_with_one_missing_Å": 7.6, "energy_of_adding_the_first_eV": {"r²SCAN+rVV10": -1.65, "rev-vdW-DF2": -1.35, "optB88-vdW": -1.29, "spread": "0.36 eV (22%)"}, "loss_by_heat": {"equation": "C₅H₁₄NSi* → CH₂* + C₄H₁₂NSi*", "doubts": ["Only the scission of one of each molecule's Si–C bonds was searched. Its other bonds may part far sooner.", "Some of these results are doubtful; see the notes after them."], "top_eV": {"r²SCAN+rVV10": 0.25, "rev-vdW-DF2": 0.23, "optB88-vdW": 0.3, "spread": "0.07 eV (28%)"}, "reaction_energy_eV": {"r²SCAN+rVV10": -0.73, "rev-vdW-DF2": -0.68, "optB88-vdW": -0.59, "spread": "0.14 eV (19%)"}, "vibrations": "calculated and estimated", "log10_rate_of_crossing_its_top_per_molecule_per_second": {"r²SCAN+rVV10": [10.1, 10.6, 11.0], "rev-vdW-DF2": [10.3, 10.8, 11.1], "optB88-vdW": [9.4, 10.1, 10.5], "spread": [0.9, 0.7, 0.6]}, "notes_on_the_results": {"doubts": ["By r²SCAN+rVV10 at 250 °C its product mostly falls back, so its rate of crossing is an upper limit on its decomposing by this path.", "Another proposed path, which might be lower, came to nothing in DFT.", "In C₅H₁₄NSi* → CH₂* + C₄H₁₂NSi* nothing was followed to the gas. Its products were reached by no joined path, and may still lie far above their lowest places. So the molecule may decompose nearly as fast as it crosses that top.", "Its reaction energy is that of a lower form of the product, to which no way was calculated."]}}, "loss_by_H₂": {"equation": "C₅H₁₄NSi* + H₂ → SiMe₃(NMe₂) + H*", "doubts": ["Some of these results are doubtful; see the notes after them."], "top_eV": {"r²SCAN+rVV10": -0.13, "rev-vdW-DF2": 0.01, "optB88-vdW": 0.06, "spread": "0.19 eV (146%)"}, "reaction_energy_with_the_by_product_in_the_gas_eV": {"r²SCAN+rVV10": 0.61, "rev-vdW-DF2": 0.45, "optB88-vdW": 0.54, "spread": "0.16 eV (26%)"}, "vibrations": "calculated", "log10_rate_per_molecule_per_second": {"r²SCAN+rVV10": [-1.6, 2.5, 4.5], "rev-vdW-DF2": [1.6, 3.6, 3.9], "optB88-vdW": [2.0, 3.4, 3.5], "spread": [3.6, 1.1, 1.0]}, "notes_on_the_results": {"doubts": ["Its path passes through a minimum at -1.14 eV in r²SCAN+rVV10, and its rate includes the wait there, with another state's vibrations standing in for that minimum's.", "This is of H₂'s binding. The face has rearranged under the bound molecule, in that 2 of its Ru–C and 1 of its Ru–H bonds parted. The binding includes that, and no barrier to it was searched for.", "This is of H₂'s binding. The bound molecule has a bond far longer than in the gas (H–H, by 31%), so it's only loosely called whole.", "The layer is crowded, in that its weakest molecule gains 0.4 eV less than a lone one in r²SCAN+rVV10. Any one molecule's loss can relieve that, so a fast loss may only thin the layer."]}}}, "AlN": {"no_layer": "No layer was built, since by r²SCAN+rVV10 the whole molecule leaves within a second even at 100 °C, and no reaction that was found would leave a lasting product within an hour at 1 kPa and up to 400 °C."}}, "precursor_on_a_full_layer": {"Ru(0001)": {"note": "These take the layer as given, though r²SCAN+rVV10 doesn't show it to stay at 150 or 250 or 350 °C.", "cell": "1.57 nm², with 163 atoms in the slab and its layer, 2×2 k-points and a cutoff of 510 eV", "not_searched": ["The clean face's reaction Ru(EtCp)₂ → Ru(EtCp)* + EtCp* wasn't searched here."], "whole_molecule": {"held_by": "no bond or hydrogen bond, going by distances", "shortest_distances_Å": {"its H to an inhibitor's H": 2.06}, "height_of_its_Ru_above_the_undisturbed_layer's_highest_heavy_atom_Å": 2.9, "bader_charge_of_the_bound_molecule_e": -0.01, "binding_energy_eV": {"r²SCAN+rVV10": -0.63, "rev-vdW-DF2": -0.56, "optB88-vdW": -0.82, "spread": "0.26 eV (41%)"}, "vibrations": "estimated", "desorption": {"log10_rate_constant_per_second": {"r²SCAN+rVV10": [12.0, "at once", "at once"], "rev-vdW-DF2": [12.8, "at once", "at once"], "optB88-vdW": [9.8, 11.4, 12.5], "spread": [3.0, null, null]}}}, "fastest_reaction_by_r²SCAN+rVV10_at_250_C": {"equation": "Ru(EtCp)₂ → C₁₄H₁₇Ru* + H*, by C–H scission", "doubts": ["Some of these results are doubtful; see the notes after them."], "sort": "scission of one of its C–H bonds", "lengths_at_its_top_Å": {"C–H, parting": 1.51}, "barrier_eV": {"r²SCAN+rVV10": 0.75, "rev-vdW-DF2": 0.95, "optB88-vdW": 0.91, "spread": "0.20 eV (27%)"}, "reaction_energy_eV": {"r²SCAN+rVV10": -0.47, "rev-vdW-DF2": -0.14, "optB88-vdW": -0.47, "spread": "0.33 eV (70%)"}, "vibrations": "estimated", "log10_prefactor_per_second_at_250_C": 12.6, "notes_on_the_results": {"doubts": ["By r²SCAN+rVV10 at 250 °C its H could return within a second, so its rate holds only if that H is carried off.", "The search moved inhibitors by up to 2.6 Å across the face, and the energies include that. No barrier to those moves was calculated, so the layer may block more than this shows."]}}, "log10_rate_of_the_fastest_reaction_per_site_per_second": {"r²SCAN+rVV10": [-1.5, -1.6, -1.6], "rev-vdW-DF2": [-4.8, -4.3, -3.8], "optB88-vdW": [-1.3, -1.4, -1.4], "spread": [3.5, 2.9, 2.4]}}}, "precursor_on_a_layer_with_one_molecule_missing": {"Ru(0001)": {"note": "These take the layer as given, though r²SCAN+rVV10 doesn't show it to stay at 150 or 250 or 350 °C.", "cell": "1.57 nm², with 142 atoms in the slab and its layer, 2×2 k-points and a cutoff of 510 eV", "not_searched": ["No further reaction was searched, since in the learned potential the precursor reacts freely with the face itself."], "whole_molecule": {"held_by": "bonding of its Ru to the face's Ru, bonding of its H to the face's Ru and bonding of its C to the face's Ru", "shortest_distances_Å": {"its H to the face's Ru": 1.79, "its Ru to the face's Ru": 2.47}, "height_of_its_Ru_above_the_undisturbed_layer's_highest_heavy_atom_Å": -2.6, "bader_charge_of_the_bound_molecule_e": -0.33, "binding_energy_eV": {"r²SCAN+rVV10": -0.91, "rev-vdW-DF2": -0.58, "optB88-vdW": -0.83, "spread": "0.33 eV (36%)"}, "vibrations": "estimated", "desorption": {"log10_prefactor_per_second_at_250_C": 18.0, "log10_rate_constant_per_second": {"r²SCAN+rVV10": [6.7, 8.9, 10.3], "rev-vdW-DF2": [10.6, 12.0, 13.0], "optB88-vdW": [7.6, 9.6, 10.9], "spread": [3.9, 3.1, 2.7]}}}, "fastest_reaction_by_r²SCAN+rVV10_at_250_C": {"equation": "Ru(EtCp)₂ → C₁₄H₁₇Ru* + H*, by C–H scission", "doubts": ["Some of these results are doubtful; see the notes after them."], "sort": "scission of one of its C–H bonds", "lengths_at_its_top_Å": {"C–H, parting": 1.4}, "barrier_eV": "Its top lies below the bound state that is given.", "top_eV": {"r²SCAN+rVV10": -1.06, "rev-vdW-DF2": -0.71, "optB88-vdW": -0.91, "spread": "0.35 eV (33%)"}, "reaction_energy_eV": {"r²SCAN+rVV10": -1.36, "rev-vdW-DF2": -0.99, "optB88-vdW": -1.31, "spread": "0.37 eV (27%)"}, "vibrations": "estimated", "notes_on_the_results": {"doubts": ["By r²SCAN+rVV10 at 250 °C its H could return within a second, so its rate holds only if that H is carried off.", "Its saddle wasn't followed down to the reactants and the products."]}}, "log10_rate_of_the_fastest_reaction_per_site_per_second": {"r²SCAN+rVV10": [4.2, 4.1, 4.1], "rev-vdW-DF2": [4.2, 4.1, 4.1], "optB88-vdW": [4.2, 4.1, 4.1], "spread": [0.0, 0.0, 0.0]}}}, "comparison": {"about": "These are calculated steps on ideal slabs, and no forecast of whether or where a film grows, even where the methods agree. A rule that we built on such steps called 22 of 50 published cases of selective deposition rightly (44%), where always saying “no selectivity” gets 25. What follows comes from the same states as the rates above. The precursor's uptake is how often an empty site gains it for at least a second. Where the bound molecule stays that long, every collision is assumed to count, less any that a calculated saddle before that state turns back. Otherwise it's the collisions times the chance of its likeliest reaction that leaves its central atom there. It has a range where a product can fall back or carry that atom off, or where the whole molecule, if it ignored its neighbours, would fill most sites but leaves within a second, as the further step that uses that state up takes a second or no time. Where r²SCAN+rVV10 has a by-product leave within that second, its calculated exit is the further step, and gives no range. By our own criterion the inhibitor stays where a lone molecule takes the layer's form within 100 s at 100 Pa, and then can't return to the gas within a second. A form that loses an H to a metal, or an acidic one to a bare metallic nitride's N or a metal's adsorbed O (whose hop to the metal is assumed), stays instead unless it's over 0.2 eV uphill in free energy, with that H adsorbed or gone as H₂ at 0.1 Pa, and always where we lack the H's energy. The layer is then taken to be complete, unless heat removes one of its molecules, or takes one over the top of a scission on a metal (other than a β hydrogen's), within a second, which may only thin it, and the precursor then has no rate. Nor has it where a form that wouldn't last crosses such a top, or loses one of two fragments other than H, sooner than it returns to the gas. Otherwise, where no form stays the surface is taken to be clean, though a few molecules may still break there, and where only another form does, whose layer wasn't calculated, the precursor has no rate. A layer is full by our own cut-off on what a further molecule gains, and a missing molecule's site is as it was before the inhibitor came. Further bonds, cross-links and reactions of a molecule's leftover ligands are left out, and only a few sorts of loss were searched. A form that has given off a by-product is assumed not to return, though on a hydroxylated oxide it might, by taking a neighbouring OH's proton.", "the_inhibitor's_fate": {"Ru(0001)": {"note": "These leave out a possible way of decomposing, which wasn't searched.", "r²SCAN+rVV10": ["thins or decomposes", "thins or decomposes", "thins or decomposes"], "rev-vdW-DF2": ["thins or decomposes", "thins or decomposes", "thins or decomposes"], "optB88-vdW": ["thins or decomposes", "thins or decomposes", "thins or decomposes"]}, "AlN": {"r²SCAN+rVV10": ["reacts too slowly to stay", "reacts too slowly to stay", "reacts too slowly to stay"], "rev-vdW-DF2": ["reacts too slowly to stay", "reacts too slowly to stay", "reacts too slowly to stay"], "optB88-vdW": ["reacts too slowly to stay", "reacts too slowly to stay", "reacts too slowly to stay"], "HSE06-D3(BJ)": ["reacts too slowly to stay", "reacts too slowly to stay", "reacts too slowly to stay"], "ωB97M-V": ["reacts too slowly to stay", "reacts too slowly to stay", "reacts too slowly to stay"]}}, "log10_of_the_precursor's_uptake_on_Ru(0001)_over_that_on_AlN": {"without the inhibitor": {"r²SCAN+rVV10": [36.6, 30.5, 26.3], "rev-vdW-DF2": [37.0, 30.8, 26.5], "optB88-vdW": [32.4, 27.1, 23.4], "spread": [4.6, 3.7, 3.1]}}, "at_250_C": {"the inhibitor": "By r²SCAN+rVV10, on Ru(0001) the inhibitor thins or decomposes, and on AlN it reacts too slowly to stay. On Ru(0001) heat breaks up a better-held molecule of the layer in very roughly 10^-11 s (C₅H₁₄NSi* → CH₂* + C₄H₁₂NSi*, -0.7 eV), though its fragments may rejoin. What that leaves can differ from the calculated gap. On Ru(0001) H₂ removes a better-held molecule of the layer in about 10^-3 s (C₅H₁₄NSi* + H₂ → SiMe₃(NMe₂) + H*, +0.6 eV), which may only thin it, as it's crowded. What that leaves can differ from the calculated gap.", "without the inhibitor": "By r²SCAN+rVV10, on Ru(0001) the precursor binds by 3.2 eV and stays, and is assumed to be taken up at every collision, which is an upper limit, as any barrier on its way in is left out. On Ru(0001) its bound state already has a bond far longer than in the gas, and so is partly reacted. On AlN the precursor is taken up by reacting (N–H* + Ru(EtCp)₂ → N–Ru(EtCp)* + EtCpH), at under 10^-10 s⁻¹. On AlN that reaction may have an easier way than the one that is given, so the rate may be too low. Its calculated uptake is at least tenfold faster on Ru(0001) by all 3 methods."}}, "run_times": {"about": "Measured hours of all the calculations that this pair draws on, most of which other records share. A card is a GPU.", "programs": ["dft", "dft", "PET-MAD-S 1.6.0", "simple-dftd3 1.7"], "r²SCAN+rVV10": {"core_hours": 1979.23, "card_hours": 0.34}, "rev-vdW-DF2": {"core_hours": 167.88}, "optB88-vdW": {"core_hours": 162.83}, "HSE06-D3(BJ)": {"core_hours": 0.97, "card_hours": 0.07}, "ωB97M-V": {"core_hours": 2.76, "card_hours": 0.05}, "searches, and other runs": {"core_hours": 511.98, "card_hours": 0.18}}}